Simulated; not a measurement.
{"formula": "K3ErSi3O8(OH)2", "space_group": "Pnma", "property": "point defect", "of": {"defect": "interstitial Si"}, "method": {"name": "r²SCAN supercell at one k-point, searched from several starting structures in PBEsol, corrected for its size, and set against HSE06's band edges", "program": "VASP 6.6.1, with our DFT code for the band edges and the permittivity, and pydefect 0.10.1 for the correction"}, "notes": ["Charges from +4 to 0 were calculated, in a supercell of 152 atoms whose images lie 11.7 Å apart. There, at one mean-value k-point, away from Γ, VASP relaxed 19 defect structures with PBEsol, and then, with r²SCAN, the best at each charge that the defect held. A relaxation stops, often at its first step in the second functional, once it is predicted to gain under 4 meV more in the first or 8 meV in the second, and that gain is counted. One that runs out of steps may have up to 50 meV left. The size correction (after Kumagai and Oba) uses a static permittivity of 6.5 to 12.2 by axis.", "Aligned by the mean electrostatic potential, HSE06's valence-band top lies 0.81 eV below r²SCAN's, and its conduction-band bottom 0.24 eV above r²SCAN's, whose gap is 5.49 eV with the supercell's settings. The 4f electrons of Er are held in the core, so any band edge, level or trapping that they would bring is left out. Unless it is said below, a deep level stays put while those edges move, so its depth changes by that edge's shift.", "The remaining notes are on the crystal's structure and ground state.", "Er is calculated as trivalent, with its 4f electrons held in the core, so their moment and levels are left out. Its PAW file is pslibrary's, regenerated with an added f projector that was set by agreement with VASP.", "The gap in r²SCAN is usually too narrow, but the 4f levels that are left out, above all Pr's and Tb's, can really lie inside a wide gap, and make the real one narrower still."], "caution": "Some of these results are doubtful; see the notes after them.", "structure": {"cell": {"a": 13.141, "b": 13.466, "c": 5.846}, "sites": [["K", "4c", 0.1273, 0.25, 0.0815], ["K", "8d", 0.1379, 0.0151, 0.4135], ["Er", "4c", 0.4596, 0.25, 0.9135], ["H", "8d", 0.0713, 0.0619, 0.8859], ["Si", "4c", 0.2474, 0.25, 0.5853], ["Si", "8d", 0.0986, 0.6035, 0.9126], ["O", "4c", 0.1261, 0.25, 0.5756], ["O", "4c", 0.2962, 0.25, 0.8351], ["O", "8d", 0.0313, 0.6307, 0.1354], ["O", "8d", 0.0429, 0.6305, 0.6765], ["O", "8d", 0.1305, 0.0166, 0.9133], ["O", "8d", 0.2128, 0.6532, 0.9336]], "relaxed_in": "r²SCAN", "starting_structure": "a calculated one from the Materials Project"}, "values": {"host_band_gap_eV": 6.53, "stable_charges": [4, 2, 1, 0], "further_charges_may_be_stable": true, "transition_levels": [{"charges": "+4/+2", "above_valence_band_eV": 2.4, "below_conduction_band_eV": 4.13}, {"charges": "+2/+1", "above_valence_band_eV": 3.6, "below_conduction_band_eV": 2.93}, {"charges": "+1/0", "above_valence_band_eV": 5.07, "below_conduction_band_eV": 1.47}], "formation_energy_with_fermi_level_at_valence_band_top_eV": {"+4": -3.88, "+3": -1.39, "+2": 0.93, "+1": 4.53, "0": 9.59}, "formation_energy_with_fermi_level_in_mid_gap_eV": 7.46, "growth_for_these_energies": {"favours_the_defect": "most", "chemical_potentials_from_elements_at_0_K_eV": {"Si": -4.54}, "in_equilibrium_with": ["H₂ gas at 1000 K and 1 bar", "solid Er₂Si₂O₇ from the Materials Project", "solid K₃ErSi₃O₉ from OQMD", "solid K₂Si₇O₁₅ (structure by analogy)"]}, "opposite_growth": {"chemical_potentials_from_elements_at_0_K_eV": {"Si": -7.44}, "in_equilibrium_with": ["O₂ gas at 1000 K and 1 bar", "solid K₃ErSi₂O₇ from the Materials Project", "solid Er(OH)₃ from the Materials Project", "solid KOH·2H₂O from the Materials Project"], "adds_to_formation_energy_eV": 2.9}, "unpaired_electrons": {"+4": 0, "+2": 0, "+1": 1, "0": 0}, "capture_of_a_carrier": {"charge_before": 1, "captures": "hole", "zero_phonon_line_eV": 3.6, "relaxation_energy_eV": 1.2, "mean_phonon_energy_meV": 81, "huang_rhys_factor": 14.8, "classical_barrier_to_nonradiative_capture_eV": 1.2, "emission_peak_if_radiative_eV": 2.4, "emission_width_at_300_K_eV": 0.77}}, "ground_state": {"method": "r²SCAN", "program": "our DFT code", "energy_above_hull_meV_per_atom": 0, "magnetic_order_without_4f_moments": "none"}, "notes_on_the_results": {"notes": ["The level (+4/+2) takes more than one electron at once, but there the charge +3 lies 0.09 eV higher, so near that a negative U isn't shown.", "At a charge of +2, it has 2 O at 1.68 Å, and one O atom has moved 0.8 Å towards it. At a charge of +1, with one unpaired electron and 52% of the atoms' spin on one Si, it has 2 O at 1.79 to 1.83 Å, and one O atom has moved 0.8 Å towards it. At a charge of +4, it has 4 O at 1.62 to 1.73 Å, and 2 O atoms have moved 0.9 to 1.1 Å towards it. At a charge of 0, it has 1 O at 1.66 Å, and 2 O atoms have moved 0.7 to 0.8 Å off their sites.", "From its element at 0 K, whatever else that would form, it costs 4.54 eV less.", "At a charge of +1 the defect can capture a hole from the valence-band top, which frees 3.60 eV. The atoms then move, by 3.7 amu^½ Å in mass-weighted distance, and give 1.20 eV to phonons, so the emission peaks at 2.40 eV. Of that relaxation, 0.40 eV is the correction for the cell's size, mostly for the ions' polarisation beyond it. The motion and its forces are only those within the cell. By the forces that set off that motion, the phonons' mean energy is 81 meV, and so the Huang–Rhys factor is 15. That makes the band 0.73 eV wide at half its height in the cold, and 0.77 eV at 300 K. The two states' parabolas cross 1.2 eV up, which is the classical barrier to capture without light. Any error in HSE06's gap passes into these energies. Stiff modes rule the phonons' mean energy, so the Huang–Rhys factor is a lower bound. The hole is taken from its band's edge, though by this method it first traps itself in this crystal, by 1.16 eV, which would lower the zero-phonon line by as much. In our tests in GaN, this method's emission peaks were 0.15 to 0.9 eV too low.", "No run was made at a negative charge, since the search stops where PBEsol shows no level of the defect's own for more electrons, so such a state isn't ruled out.", "H₂ and O₂ are taken as no richer than at 1000 K and 1 bar, and all else is at 0 K. With the Fermi level less than 0.97 eV above the valence-band top its energy is below zero, so it would form until it had pushed the Fermi level back.", "The size correction reaches 3.0 eV, so the energy at a charge of +4 and +3 is less sure. Each charge's spin was chosen at a k-point that splits degenerate levels, and in PBEsol unless another came close there, so a higher one may be the true one. Only its likeliest places were calculated, so a lower one may have been missed. Only the nearest neighbours are listed, so longer bonds may be left out. HSE06 often makes so wide a gap too narrow, by a few tenths of an eV or, in the widest, by over 2 eV, so levels may lie further from one edge or both than is given, and one just inside the true gap may be missed. The edges' error also passes into the formation energies of charged states, and of those with a shallow or localised carrier."], "on_the_method": {"known_error": "This sort of defect wasn't checked systematically, but donors' levels deeper than 0.1 eV were 0.4 eV from measured ones on average, and anion vacancies' 0.6 eV; formation energies were 0.5 eV off for Schottky and Frenkel pairs, nearly all in halides, and a like calculation of neutral oxygen vacancies was 0.8 eV off."}}, "run_times": {"this_property": ["Our DFT code, r²SCAN single point (76 atoms, 8 k-points): 34 s on 4 vCPUs (AMD EPYC).", "Our DFT code, HSE06 single point (76 atoms, 6 k-points): 3.7 min on 32 vCPUs (AMD EPYC).", "Our DFT code, r²SCAN single point with band energies (76 atoms, 45 k-points, bands at 4 k-points): 25 s on 16 vCPUs (AMD EPYC).", "Our DFT code, r²SCAN DFPT Γ-point phonons, permittivity and Born charges with their ground state (76 atoms, 8 k-points): 67 min on 16 vCPUs (AMD EPYC).", "pydefect, finite-size charge corrections, 21 runs: 2 to 6 s each on 4 vCPUs, summing to 69 s.", "Its runs, timed or not, include those on the perfect crystal, and any on an element, but not those behind its hull of competing phases."]}}